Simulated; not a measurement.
{"formula": "Lu13Ni6In", "space_group": "R-3m", "property": "plasma frequency and Fermi velocity", "method": {"name": "r²SCAN", "program": "The DFT code and BoltzTraP2 26.3.1", "known_error": "In our tests on 28 metals, its plasma frequencies missed the measured ones by 13% in the median and were mostly too high, most of all in the magnets Fe and FeSn, at 1.7 and 2.6 times the measured."}, "notes": ["BoltzTraP2 interpolated the bands from 3281 irreducible k-points. The sums over the Fermi surface are at 300 K, without spin–orbit coupling. The plasma frequency is Drude's, unscreened. All electrons are taken to have one mean free path λ, which isn't calculated. Correlations that make electrons heavier are left out."], "values": {"plasma_frequency_eV": 1.46, "rms_fermi_velocity_1e5_m_per_s": 1.41, "resistivity_times_mean_free_path_1e-16_ohm_m2": 36.6, "lowest_plasma_frequency_eV": 1.44, "highest_plasma_frequency_eV": 1.51, "resistivity_times_mean_free_path_along_best_axis_1e-16_ohm_m2": 34.8, "resistivity_times_mean_free_path_along_worst_axis_1e-16_ohm_m2": 37.5}, "structure": {"cell": {"a": 9.172, "c": 18.114}, "sites": [["Lu", "3a", 0, 0, 0], ["Lu", "18h", 0.1254, 0.8746, 0.2041], ["Lu", "18h", 0.1275, 0.8725, 0.6402], ["Ni", "18h", 0.1325, 0.8675, 0.8971], ["In", "3b", 0, 0, 0.5]], "relaxed_in": "r²SCAN", "starting_structure": "a calculated one from the Open Quantum Materials Database"}, "ground_state": {"method": "r²SCAN", "program": "dft", "energy_above_hull_meV_per_atom": 9, "magnetic_order": "none"}, "notes_on_the_results": {"notes": ["The plasma frequency is 1.44 eV in the ab plane and 1.51 along c, with a root mean square of 1.46. On their own k-mesh, these sums have 0.90 states per eV and atom at the Fermi level.", "The resistivity times λ is 37.5 × 10⁻¹⁶ Ω m² in the ab plane and 34.8 along c, with a harmonic mean of 36.6."]}, "run_times": {"this_property": ["r²SCAN single point with band energies, 30 runs (20 atoms, 5×5×5 k-mesh): from 30 s (bands at 26 k-points) to 3.8 min (bands at 298 k-points) on 16 vCPUs, summing to 59 min.", "BoltzTraP2, band interpolation and Boltzmann transport, 5 runs (20 atoms, 11 bands): from 4 s (26 irreducible k-points) to 14 s (968 irreducible k-points) on 4 vCPUs (AMD EPYC), summing to 31 s.", "BoltzTraP2, band interpolation and Boltzmann transport (20 atoms, 11 bands, 3,281 irreducible k-points): 69 s on 32 vCPUs (AMD EPYC).", "Together these used 16 vCPU-hours."]}}